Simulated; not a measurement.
{"formula": "SrNi5As3", "space_group": "Cmcm", "property": "vacancy", "of": {"defect": "Ni vacancy", "site": ["Ni", "8f", 0, 0.1927, 0.5669], "charge": 0}, "method": {"name": "r²SCAN supercell, relaxed in a fixed cell", "program": "dft", "known_error": "In 25 pure metals the vacancy's energy was 0.3 eV from the measured one on average and up to 1.1 eV off; no alloy or metallic compound was checked, and of magnetic compounds only two oxides, whose O vacancies were 0.3 and 0.9 eV too high."}, "notes": ["It is in a supercell of 90 atoms that repeats every 11.1 Å.", "In the compound the chemical potential of Ni is at most its element's, and wherever it is lower, the vacancy costs less by as much.", "An element's sites are numbered in the order in which the structure lists them."], "structure": {"cell": {"a": 3.731, "b": 12.141, "c": 11.845}, "sites": [["Sr", "4c", 0, 0.1649, 0.25], ["Ni", "4a", 0, 0, 0], ["Ni", "8f", 0, 0.1927, 0.5669], ["Ni", "8f", 0, 0.4526, 0.1445], ["As", "4c", 0, 0.8874, 0.25], ["As", "8f", 0, 0.3786, 0.5401]], "relaxed_in": "r²SCAN", "starting_structure": "a calculated one from the Materials Project"}, "values": {"formation_energy_with_its_atom_put_in_its_element_eV": 0.44, "the_same_with_no_atom_moved_eV": 0.57, "element_as": "ferromagnetic fcc Ni (space group Fm-3m)", "change_of_net_moment_muB": 0.0}, "ground_state": {"method": "r²SCAN", "program": "dft", "energy_above_hull_meV_per_atom": 0, "magnetic_order": "none"}, "notes_on_the_results": {"notes": ["Of the sites that DFT relaxed, the cheapest is Ni2.", "Relaxing moves the nearest atoms: 4 As by between 0.09 Å inwards and 0.01 Å outwards; 3 Ni by between 0.11 Å inwards and 0.02 Å outwards.", "A learned potential (PET-OMat) gave DFT its first guesses, and found no other low minimum by pushing the atoms around this vacancy. Also relaxed: Ni1, 0.10 eV higher (its largest move is Ni's 0.12 Å); Ni3, 0.31 eV higher (its largest move is As's 0.11 Å). Part of that comparison is only on the relaxation's coarser k-points."]}, "run_times": {"this_property": ["The learned potential PET-OMat, relaxations of a supercell with a vacancy (89 atoms, 3 defect positions): 60 s on 16 vCPUs (AMD EPYC).", "r²SCAN relaxation in a fixed cell, 4 runs (16 k-points, 4 steps): from 70 s (89 atoms) to 2.3 min (90 atoms) on 16 vCPUs (Intel Xeon), summing to 7.3 min.", "r²SCAN single point, 9 runs: from 18 s (18 atoms, 640 k-points) to 10 min (89 atoms, 128 k-points) on 16 vCPUs, summing to 36 min.", "r²SCAN single point, 4 runs: from 17 s (18 atoms, 80 k-points) to 10 min (89 atoms, 16 k-points) on 4 vCPUs, summing to 15 min.", "Together these used 13 vCPU-hours.", "Its runs, timed or not, include those on the perfect crystal, but not any shared ones behind its element's energy."]}}